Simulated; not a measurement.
{"material": "amorphous Ge₄₁Te₅₉", "family": "selector and phase-change alloys", "design": {"base": "Te", "second": "Ge", "second_percent": 41, "third": null, "third_percent": 0, "fourth": null, "fourth_percent": 0}, "nominal_atomic_percent": {"Ge": 41.0, "Te": 59.0}, "method": "One cell of this glass, which learned potentials quenched from the melt and DFT then relaxed. One cell's values scatter about the glass's. The melts were cooled under a load, which was chosen to bring six trial glasses near their measured densities. So fast a quench leaves more disorder than a real glass has, and the composition may really crystallise or unmix. VASP then calculated the cells in r²SCAN+rVV10 at one k-point, without spin. A learned potential proposes how the ions follow a strain or a field, and directions in which it slides are pinned. That can leave one cell's modulus a fifth too high. The moduli are Voigt's averages, an upper bound. Neighbours are counted within 0.4 Å of the sum of their covalent radii but not across four-membered rings, and their means are over the atoms. The mean bond length averages each kind of bond's median. The formation energy is from the elements' crystals and molecules, with no correction. The electrons' responses are plain r²SCAN's. The spectrum is of independent electrons on a finer mesh, with the empty bands raised by HSE06's shift. Tauc's line is fitted where α is 100,000 to 400,000 per cm. The index is at 1550 nm, from that spectrum alone. The index leaves out the defects' absorption, below the Tauc gap or under 0.25 eV in r²SCAN. A nearly gapless cell's index can be a fifth from the others'.", "check_against_measurements": {"summary": "Against measurements on chalcogenide films and glasses, this method's mean error, and its root-mean-square error in a change, were: density 3% low and 4% (32 cases, and 1 with no value); Young's modulus 14% low and 20% (32 cases); index 7% high and 11% (18 cases); dielectric constant κ 4% high and 24% (8 cases, and 2 with no value); Tauc gap 22% low and 29% (27 cases). Over amorphous materials of all sorts, they were 1% high and 2% for 50 bond lengths, and 1% high and 13% for 53 coordination numbers. Between like materials the Tauc gap did no better than predicting no change. There were too few cases to judge dielectric constant κ. No formation energy or thermal conductivity was compared.", "properties": {"density": {"bar": "met", "least_change_taken_as_resolved": "10%"}, "Young's modulus": {"bar": "missed, with an error in a change of 20%, against a bar of 13% and 44% for predicting no change", "least_change_taken_as_resolved": "22%"}, "refractive index": {"bar": "missed, with an error in a change of 11%, against a bar of 3.5% and 22% for predicting no change", "least_change_taken_as_resolved": "13%"}, "mean bond length": {"bar": "missed, with an error in a change of 2.7% among films, against a bar of 2% and 22% for predicting no change", "least_change_taken_as_resolved": "4%"}, "mean coordination number": {"bar": "missed, with an error in a change of 13% (15% among films), against a bar of 10% and 69% for predicting no change", "least_change_taken_as_resolved": "17%"}}, "failed": {"Tauc gap, between like materials": "an error in a change of 29%, against a bar of 9% and 24% for predicting no change"}}, "atoms_in_the_cell": {"Ge": 41, "Te": 59}, "density_g_per_cm3": 5.671, "youngs_modulus_gpa": 28.537, "mean_coordination": 2.96, "mean_bond_length_angstrom": 2.757, "formation_energy_ev_per_atom": 0.047, "bulk_modulus_gpa": 23.54, "shear_modulus_gpa": 10.993, "failures": [], "structure_from_the_learned_potential": {"cubic_cell_side_angstrom": 14.494, "positions_angstrom": {"Ge": [[13.108, 0.852, 9.36], [9.806, 4.922, 4.598], [9.904, 1.034, 4.291], [13.519, 13.731, 4.644], [13.403, 3.038, 4.391], [8.487, 3.705, 1.052], [3.585, 3.938, 12.27], [4.911, 5.619, 1.198], [7.633, 12.521, 3.384], [3.979, 9.846, 14.11], [1.477, 3.592, 1.17], [13.478, 4.979, 8.569], [2.489, 1.375, 4.524], [12.869, 10.279, 9.712], [11.626, 13.531, 12.896], [2.83, 10.817, 8.998], [5.442, 13.437, 4.267], [8.857, 7.735, 1.037], [7.084, 8.915, 6.093], [6.655, 6.238, 9.165], [0.378, 11.67, 1.054], [10.474, 11.088, 5.311], [0.781, 11.323, 11.973], [4.13, 13.093, 7.589], [6.502, 3.266, 4.473], [1.447, 7.256, 1.901], [4.471, 2.595, 10.146], [12.401, 9.633, 2.238], [4.604, 12.864, 11.369], [3.348, 7.615, 7.46], [4.662, 1.851, 1.121], [12.591, 5.56, 1.924], [10.296, 7.488, 7.675], [0.759, 1.233, 8.036], [5.844, 9.068, 2.593], [7.484, 11.781, 13.825], [7.403, 5.795, 12.416], [8.05, 0.365, 11.925], [3.161, 5.794, 9.218], [10.423, 11.125, 1.516], [11.008, 3.775, 11.767]], "Te": [[0.248, 1.375, 2.801], [7.021, 1.403, 9.671], [0.676, 3.551, 6.812], [9.28, 9.994, 7.503], [7.183, 1.458, 2.619], [8.786, 2.771, 6.015], [5.311, 11.383, 1.42], [3.124, 8.464, 3.571], [9.693, 5.745, 13.852], [2.75, 0.624, 9.698], [13.261, 6.03, 13.98], [13.888, 9.832, 4.397], [11.052, 7.452, 2.898], [8.888, 13.292, 5.649], [1.518, 9.388, 7.202], [13.439, 3.211, 13.045], [1.455, 11.656, 3.445], [3.389, 14.049, 2.695], [14.443, 9.038, 0.475], [5.16, 0.768, 6.148], [3.822, 6.299, 5.247], [6.067, 7.922, 0.129], [4.905, 11.261, 5.599], [8.185, 6.338, 6.705], [0.153, 5.63, 3.547], [8.161, 4.144, 10.378], [0.507, 12.183, 9.546], [12.368, 6.562, 6.473], [3.613, 3.589, 2.965], [6.318, 12.973, 9.243], [5.929, 14.301, 13.335], [9.028, 13.476, 1.322], [12.154, 1.203, 5.913], [5.582, 10.436, 12.019], [11.581, 2.967, 9.128], [10.746, 7.186, 10.214], [9.085, 12.537, 11.51], [8.45, 9.864, 3.245], [6.029, 3.785, 14.034], [11.244, 3.358, 2.436], [2.549, 6.053, 14.318], [4.676, 6.552, 11.225], [1.238, 13.866, 6.235], [1.382, 4.482, 10.621], [12.728, 10.905, 12.419], [12.641, 13.079, 1.072], [12.645, 11.893, 6.72], [14.237, 8.018, 10.462], [4.716, 4.085, 7.924], [8.2, 8.098, 10.798], [2.128, 12.577, 13.805], [2.127, 9.114, 11.323], [2.458, 1.852, 13.772], [7.549, 5.481, 3.051], [11.405, 13.428, 8.785], [5.455, 8.868, 8.367], [9.705, 9.76, 13.853], [9.859, 1.719, 13.228], [13.803, 0.499, 11.868]]}}, "structure_relaxed_by_dft": {"cubic_cell_side_angstrom": 14.544, "positions_angstrom": {"Ge": [[13.156, 0.826, 9.305], [9.937, 4.986, 4.725], [10.002, 1.046, 4.254], [13.55, 13.746, 4.549], [13.421, 3.149, 4.478], [8.525, 3.754, 1.266], [3.722, 3.829, 12.431], [4.956, 5.786, 1.298], [7.522, 12.747, 3.364], [3.524, 10.222, 14.154], [1.512, 3.689, 1.217], [13.738, 4.999, 8.636], [2.392, 1.482, 4.495], [12.904, 10.123, 9.55], [11.745, 13.48, 12.557], [2.861, 10.694, 9.005], [5.26, 13.395, 4.342], [8.9, 7.852, 1.026], [7.042, 8.799, 6.205], [6.734, 6.199, 9.36], [0.206, 11.648, 1.036], [10.423, 10.993, 5.216], [0.673, 11.296, 11.801], [4.088, 13.23, 7.665], [6.58, 3.386, 4.807], [1.612, 7.421, 1.821], [4.547, 2.473, 10.29], [12.477, 9.772, 2.235], [4.543, 12.973, 11.343], [3.429, 7.474, 7.593], [4.736, 1.745, 1.264], [12.622, 5.655, 1.985], [10.413, 7.629, 7.828], [0.754, 1.237, 7.992], [5.746, 9.388, 2.236], [7.448, 11.834, 13.851], [7.426, 5.657, 12.592], [8.129, 0.295, 11.928], [3.259, 5.686, 9.371], [10.552, 11.549, 1.674], [11.143, 3.783, 11.808]], "Te": [[0.199, 1.507, 2.744], [7.1, 1.318, 9.654], [0.774, 3.586, 6.784], [9.219, 10.05, 7.521], [7.182, 1.634, 2.895], [8.984, 2.781, 6.089], [5.092, 11.708, 1.271], [3.661, 8.099, 3.52], [9.717, 5.782, 13.968], [2.764, 0.549, 9.656], [13.239, 6.03, 14.032], [14.035, 9.717, 4.428], [11.068, 7.613, 2.914], [8.95, 13.286, 5.563], [1.601, 9.219, 7.189], [13.567, 3.17, 13.063], [1.387, 11.584, 3.449], [3.309, 14.187, 2.708], [14.386, 8.989, 0.377], [5.125, 0.76, 6.14], [4.083, 6.059, 5.539], [6.148, 8.062, 0.009], [4.696, 11.233, 5.632], [8.328, 6.323, 6.932], [0.257, 5.769, 3.463], [8.241, 4.1, 10.55], [0.47, 12.102, 9.322], [12.507, 6.777, 6.599], [3.679, 3.668, 2.913], [6.316, 12.983, 9.263], [5.933, 14.335, 13.308], [8.744, 13.652, 1.161], [12.231, 1.159, 5.919], [5.265, 10.514, 12.091], [11.739, 3.04, 9.188], [10.746, 7.457, 10.434], [9.032, 12.428, 11.527], [8.06, 10.073, 3.363], [6.079, 3.815, 14.166], [11.231, 3.434, 2.541], [2.668, 6.108, 14.314], [4.768, 6.558, 11.397], [1.222, 13.963, 6.129], [1.474, 4.318, 10.678], [12.704, 10.743, 12.256], [12.554, 13.28, 0.719], [12.66, 11.831, 6.553], [14.324, 7.881, 10.352], [4.888, 4.018, 8.107], [8.12, 8.087, 10.98], [1.964, 12.599, 13.743], [2.098, 9.061, 11.33], [2.539, 1.897, 13.885], [7.646, 5.553, 3.202], [11.448, 13.4, 8.791], [5.474, 8.829, 8.538], [9.857, 9.967, 14.125], [10.031, 1.608, 13.147], [14.015, 0.499, 11.801]]}}, "run_times": ["melt and quench on a learned NEP in LAMMPS, and an anneal on PET-MAD-S 1.6, 6 runs (100 atoms): 1,029 to 1,489 s each on 4 vCPUs (AMD EPYC).", "r²SCAN+rVV10 relaxation in VASP, 5 runs (100 atoms): 427 to 947 s each on 16 vCPUs (AMD EPYC).", "r²SCAN response to a field in VASP, 2 runs (100 atoms): 2,420 to 4,039 s each on 16 vCPUs (AMD EPYC, Intel Xeon).", "r²SCAN+rVV10 force constants in VASP, 2 runs (100 atoms): 514 to 825 s each on 16 vCPUs (AMD EPYC).", "r²SCAN+rVV10 elastic constants in VASP, 5 runs (100 atoms): 837 to 1,385 s each on 16 vCPUs (AMD EPYC, Intel Xeon).", "HSE06 levels in VASP, 3 runs (100 atoms): 156 to 191 s each on 16 vCPUs (AMD EPYC, Intel Xeon).", "r²SCAN optical spectrum in VASP, 3 runs (100 atoms): 464 to 550 s each on 16 vCPUs (AMD EPYC, Intel Xeon).", "r²SCAN response to a field in VASP, with no result: 56 s on 16 vCPUs (Intel Xeon)."]}